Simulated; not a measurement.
{"series": "recombinative desorption, as the face changes (reaction: F* + H* → HF(g); crystal: 4H-SiC; cover of the other sites: H; site: an atom of a step's edge and the lower terrace's nearest)", "what_changes": "the face", "about": "These values are gathered from the members' own records, and the series may have further members that aren't given here. A pair of members is compared in the methods that have both. The methods disagree on it if two put it in opposite orders, each by more than any stated margin, and it's otherwise too close to tell if one is within that margin. Signs are counted likewise. A percentage is null where the mean size is within the margin. Agreement between methods doesn't show that they're right.", "quantities": [{"quantity": "the barrier from the lowest earlier minimum on the surface to the saddle, in eV", "methods_and_checks": [{"for": ["(000-1) with bilayer steps, at an atom of a step's edge and the lower terrace's nearest (Si–F and C–H)"], "about": "Plane-wave PAW DFT on slabs in the DFT code, with no zero-point terms. A learned potential proposed the structures, r²SCAN+rVV10 converged them, and any other method is a single point on those. This sort of step missed our check against measurements. Against 6 measured barriers to the desorption of H₂ from Si, Ge and diamond, and of HCl and HBr from Ge, with zero-point terms added and the lowest of our mechanisms for each, r²SCAN+rVV10 was off by 0.33 eV on average (15% of their mean size), and too high in 4. On the same structures the error was 0.34 eV (15%) in HSE06-D3(BJ), 0.43 eV (19%) in rev-vdW-DF2, 0.49 eV (21%) in RPBE. Of 8 differences over 0.3 eV between those cases, r²SCAN+rVV10 had the right sign in 8, and was off by 0.63 eV (39%) on average. Most of the references rest on desorption peaks with an assumed prefactor, and are uncertain by about 15%. The largest misses, on diamond, are each for one mechanism. RPBE has no dispersion term, so can put a state that dispersion binds, as it does a large adsorbed molecule, far too high. The methods' agreement is therefore also counted without it. A value “on a cluster” is a hybrid's on the slab, corrected to the named method on a cluster that is cut from it, and so isn't independent of that hybrid's."}, {"for": ["(0001) with bilayer steps, at an atom of a step's edge and the lower terrace's nearest (C–F and Si–H)"], "about": "Plane-wave PAW DFT on slabs in the DFT code, with no zero-point terms. A learned potential proposed the structures, r²SCAN+rVV10 converged them, and any other method is a single point on those. This sort of step missed our check against measurements. Against 6 measured barriers to the desorption of H₂ from Si, Ge and diamond, and of HCl and HBr from Ge, with zero-point terms added and the lowest of our mechanisms for each, r²SCAN+rVV10 was off by 0.33 eV on average (15% of their mean size), and too high in 4. On the same structures the error was 0.34 eV (15%) in HSE06-D3(BJ), 0.43 eV (19%) in rev-vdW-DF2, 0.49 eV (21%) in RPBE. Of 8 differences over 0.3 eV between those cases, r²SCAN+rVV10 had the right sign in 8, and was off by 0.63 eV (39%) on average. Most of the references rest on desorption peaks with an assumed prefactor, and are uncertain by about 15%. The largest misses, on diamond, are each for one mechanism. RPBE has no dispersion term, so can put a state that dispersion binds, as it does a large adsorbed molecule, far too high. The methods' agreement is therefore also counted without it."}], "members": [{"member": "(000-1) with bilayer steps, at an atom of a step's edge and the lower terrace's nearest (Si–F and C–H)", "note": "Its own record lists a doubt. Its saddle is very loose, or another motion's.", "r²SCAN+rVV10": 4.78, "HSE06-D3(BJ)": 4.77, "rev-vdW-DF2": 4.57, "RPBE": 4.53, "ωB97M-V on a cluster": 4.81}, {"member": "(0001) with bilayer steps, at an atom of a step's edge and the lower terrace's nearest (C–F and Si–H)", "r²SCAN+rVV10": 2.56, "HSE06-D3(BJ)": 2.84, "rev-vdW-DF2": 2.41, "RPBE": 2.43}], "agreement": {"margin": 0.03, "all methods but RPBE and ωB97M-V on a cluster": {"on_each_member's_sign": {"agree": 2, "disagree": 0}, "on_each_pair's_order": {"agree": 1, "disagree": 0}}, "all methods": {"on_each_member's_sign": {"agree": 2, "disagree": 0}, "on_each_pair's_order": {"agree": 1, "disagree": 0}}, "HSE06-D3(BJ) against r²SCAN+rVV10": {"on_each_member's_sign": {"agree": 2, "disagree": 0}, "on_each_pair's_order": {"agree": 1, "disagree": 0}, "mean_difference": 0.135, "mean_absolute_difference_as_percent_of_the_mean_size": 4.0, "mean_absolute_difference_in_changes_between_members_as_percent_of_their_mean_size": 13.1}, "rev-vdW-DF2 against r²SCAN+rVV10": {"on_each_member's_sign": {"agree": 2, "disagree": 0}, "on_each_pair's_order": {"agree": 1, "disagree": 0}, "mean_difference": -0.18, "mean_absolute_difference_as_percent_of_the_mean_size": 4.9, "mean_absolute_difference_in_changes_between_members_as_percent_of_their_mean_size": 2.7}, "RPBE against r²SCAN+rVV10": {"on_each_member's_sign": {"agree": 2, "disagree": 0}, "on_each_pair's_order": {"agree": 1, "disagree": 0}, "mean_difference": -0.19, "mean_absolute_difference_as_percent_of_the_mean_size": 5.2, "mean_absolute_difference_in_changes_between_members_as_percent_of_their_mean_size": 5.4}}}, {"quantity": "the largest rise on the whole way from the reactants to the products, any desorption included, in eV", "methods_and_checks": [{"for": ["(000-1) with bilayer steps, at an atom of a step's edge and the lower terrace's nearest (Si–F and C–H)"], "about": "Plane-wave PAW DFT on slabs in the DFT code, with no zero-point terms. A learned potential proposed the structures, r²SCAN+rVV10 converged them, and any other method is a single point on those. This sort of step missed our check against measurements. Against 6 measured barriers to the desorption of H₂ from Si, Ge and diamond, and of HCl and HBr from Ge, with zero-point terms added and the lowest of our mechanisms for each, r²SCAN+rVV10 was off by 0.33 eV on average (15% of their mean size), and too high in 4. On the same structures the error was 0.34 eV (15%) in HSE06-D3(BJ), 0.43 eV (19%) in rev-vdW-DF2, 0.49 eV (21%) in RPBE. Of 8 differences over 0.3 eV between those cases, r²SCAN+rVV10 had the right sign in 8, and was off by 0.63 eV (39%) on average. Most of the references rest on desorption peaks with an assumed prefactor, and are uncertain by about 15%. The largest misses, on diamond, are each for one mechanism. RPBE has no dispersion term, so can put a state that dispersion binds, as it does a large adsorbed molecule, far too high. The methods' agreement is therefore also counted without it. A value “on a cluster” is a hybrid's on the slab, corrected to the named method on a cluster that is cut from it, and so isn't independent of that hybrid's."}, {"for": ["(0001) with bilayer steps, at an atom of a step's edge and the lower terrace's nearest (C–F and Si–H)"], "about": "Plane-wave PAW DFT on slabs in the DFT code, with no zero-point terms. A learned potential proposed the structures, r²SCAN+rVV10 converged them, and any other method is a single point on those. This sort of step missed our check against measurements. Against 6 measured barriers to the desorption of H₂ from Si, Ge and diamond, and of HCl and HBr from Ge, with zero-point terms added and the lowest of our mechanisms for each, r²SCAN+rVV10 was off by 0.33 eV on average (15% of their mean size), and too high in 4. On the same structures the error was 0.34 eV (15%) in HSE06-D3(BJ), 0.43 eV (19%) in rev-vdW-DF2, 0.49 eV (21%) in RPBE. Of 8 differences over 0.3 eV between those cases, r²SCAN+rVV10 had the right sign in 8, and was off by 0.63 eV (39%) on average. Most of the references rest on desorption peaks with an assumed prefactor, and are uncertain by about 15%. The largest misses, on diamond, are each for one mechanism. RPBE has no dispersion term, so can put a state that dispersion binds, as it does a large adsorbed molecule, far too high. The methods' agreement is therefore also counted without it."}], "members": [{"member": "(000-1) with bilayer steps, at an atom of a step's edge and the lower terrace's nearest (Si–F and C–H)", "note": "Its own record lists a doubt.", "r²SCAN+rVV10": 5.08, "HSE06-D3(BJ)": 5.11, "rev-vdW-DF2": 4.88, "RPBE": 4.53}, {"member": "(0001) with bilayer steps, at an atom of a step's edge and the lower terrace's nearest (C–F and Si–H)", "r²SCAN+rVV10": 2.56, "HSE06-D3(BJ)": 2.84, "rev-vdW-DF2": 2.41, "RPBE": 2.43}], "agreement": {"margin": 0.03, "all methods but RPBE": {"on_each_member's_sign": {"agree": 2, "disagree": 0}, "on_each_pair's_order": {"agree": 1, "disagree": 0}}, "all methods": {"on_each_member's_sign": {"agree": 2, "disagree": 0}, "on_each_pair's_order": {"agree": 1, "disagree": 0}}, "HSE06-D3(BJ) against r²SCAN+rVV10": {"on_each_member's_sign": {"agree": 2, "disagree": 0}, "on_each_pair's_order": {"agree": 1, "disagree": 0}, "mean_difference": 0.155, "mean_absolute_difference_as_percent_of_the_mean_size": 4.1, "mean_absolute_difference_in_changes_between_members_as_percent_of_their_mean_size": 9.9}, "rev-vdW-DF2 against r²SCAN+rVV10": {"on_each_member's_sign": {"agree": 2, "disagree": 0}, "on_each_pair's_order": {"agree": 1, "disagree": 0}, "mean_difference": -0.175, "mean_absolute_difference_as_percent_of_the_mean_size": 4.6, "mean_absolute_difference_in_changes_between_members_as_percent_of_their_mean_size": 2.0}, "RPBE against r²SCAN+rVV10": {"on_each_member's_sign": {"agree": 2, "disagree": 0}, "on_each_pair's_order": {"agree": 1, "disagree": 0}, "mean_difference": -0.34, "mean_absolute_difference_as_percent_of_the_mean_size": 8.9, "mean_absolute_difference_in_changes_between_members_as_percent_of_their_mean_size": 16.7}}}, {"quantity": "the reaction energy, in eV", "methods_and_checks": [{"for": ["(000-1) with bilayer steps, at an atom of a step's edge and the lower terrace's nearest (Si–F and C–H)"], "about": "Plane-wave PAW DFT on slabs in the DFT code, with no zero-point terms. A learned potential proposed the structures, r²SCAN+rVV10 converged them, and any other method is a single point on those. This sort of step missed our check against measurements. Against 6 measured barriers to the desorption of H₂ from Si, Ge and diamond, and of HCl and HBr from Ge, with zero-point terms added and the lowest of our mechanisms for each, r²SCAN+rVV10 was off by 0.33 eV on average (15% of their mean size), and too high in 4. On the same structures the error was 0.34 eV (15%) in HSE06-D3(BJ), 0.43 eV (19%) in rev-vdW-DF2, 0.49 eV (21%) in RPBE. Of 8 differences over 0.3 eV between those cases, r²SCAN+rVV10 had the right sign in 8, and was off by 0.63 eV (39%) on average. Most of the references rest on desorption peaks with an assumed prefactor, and are uncertain by about 15%. The largest misses, on diamond, are each for one mechanism. RPBE has no dispersion term, so can put a state that dispersion binds, as it does a large adsorbed molecule, far too high. The methods' agreement is therefore also counted without it. A value “on a cluster” is a hybrid's on the slab, corrected to the named method on a cluster that is cut from it, and so isn't independent of that hybrid's."}, {"for": ["(0001) with bilayer steps, at an atom of a step's edge and the lower terrace's nearest (C–F and Si–H)"], "about": "Plane-wave PAW DFT on slabs in the DFT code, with no zero-point terms. A learned potential proposed the structures, r²SCAN+rVV10 converged them, and any other method is a single point on those. This sort of step missed our check against measurements. Against 6 measured barriers to the desorption of H₂ from Si, Ge and diamond, and of HCl and HBr from Ge, with zero-point terms added and the lowest of our mechanisms for each, r²SCAN+rVV10 was off by 0.33 eV on average (15% of their mean size), and too high in 4. On the same structures the error was 0.34 eV (15%) in HSE06-D3(BJ), 0.43 eV (19%) in rev-vdW-DF2, 0.49 eV (21%) in RPBE. Of 8 differences over 0.3 eV between those cases, r²SCAN+rVV10 had the right sign in 8, and was off by 0.63 eV (39%) on average. Most of the references rest on desorption peaks with an assumed prefactor, and are uncertain by about 15%. The largest misses, on diamond, are each for one mechanism. RPBE has no dispersion term, so can put a state that dispersion binds, as it does a large adsorbed molecule, far too high. The methods' agreement is therefore also counted without it."}], "members": [{"member": "(000-1) with bilayer steps, at an atom of a step's edge and the lower terrace's nearest (Si–F and C–H)", "note": "Its own record lists a doubt.", "r²SCAN+rVV10": 5.08, "HSE06-D3(BJ)": 5.11, "rev-vdW-DF2": 4.88, "RPBE": 4.45}, {"member": "(0001) with bilayer steps, at an atom of a step's edge and the lower terrace's nearest (C–F and Si–H)", "r²SCAN+rVV10": 2.05, "HSE06-D3(BJ)": 2.12, "rev-vdW-DF2": 2.12, "RPBE": 1.64}], "agreement": {"margin": 0.03, "all methods but RPBE": {"on_each_member's_sign": {"agree": 2, "disagree": 0}, "on_each_pair's_order": {"agree": 1, "disagree": 0}}, "all methods": {"on_each_member's_sign": {"agree": 2, "disagree": 0}, "on_each_pair's_order": {"agree": 1, "disagree": 0}}, "HSE06-D3(BJ) against r²SCAN+rVV10": {"on_each_member's_sign": {"agree": 2, "disagree": 0}, "on_each_pair's_order": {"agree": 1, "disagree": 0}, "mean_difference": 0.05, "mean_absolute_difference_as_percent_of_the_mean_size": 1.4, "mean_absolute_difference_in_changes_between_members_as_percent_of_their_mean_size": 1.3}, "rev-vdW-DF2 against r²SCAN+rVV10": {"on_each_member's_sign": {"agree": 2, "disagree": 0}, "on_each_pair's_order": {"agree": 1, "disagree": 0}, "mean_difference": -0.065, "mean_absolute_difference_as_percent_of_the_mean_size": 3.8, "mean_absolute_difference_in_changes_between_members_as_percent_of_their_mean_size": 8.9}, "RPBE against r²SCAN+rVV10": {"on_each_member's_sign": {"agree": 2, "disagree": 0}, "on_each_pair's_order": {"agree": 1, "disagree": 0}, "mean_difference": -0.52, "mean_absolute_difference_as_percent_of_the_mean_size": 14.6, "mean_absolute_difference_in_changes_between_members_as_percent_of_their_mean_size": 7.3}}}]}